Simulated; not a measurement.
{"formula": "CuC3NH4I", "space_group": "P-1", "property": "electronic permittivity and Born charges", "method": {"name": "HSE06 perturbation theory, with the ions held, on the structure from r²SCAN+rVV10", "program": "dft", "known_error": "In our tests of HSE06 on 19 crystals without moments, the electronic permittivity was typically 2% from the measured one, and at worst 35% too low, but no tested crystal was molecular or hydrogen-bonded."}, "notes": ["The indices and the reflectance, at normal incidence, hold well below the gap and above the vibrations, and the polarisability is by Clausius and Mossotti's relation. A single permittivity is a mean over directions, and the single index and the reflectance follow from the mean electronic permittivity. The principal indices are listed lowest first, and the birefringence is their spread.", "Tensors have x along a and y in the plane of a and b, and a Born tensor is that of the atom at its site's listed position, with a row for each direction of the field. An element's sites are numbered in the structure's order.", "The structure's stability wasn't tested in HSE06.", "The values leave out spin–orbit coupling.", "The remaining notes are on the crystal's structure and ground state.", "Another structure of this formula may hold other molecules, as an isomer does, and then isn't a form of the same compound.", "r²SCAN binds monovalent Cu in halides too weakly against divalent Cu and the metal, by 0.3 to 0.5 eV for each Cu atom in our tests against measurement. So it makes the real CuCl, CuBr and CuI unstable, and halides with less Cu too stable.", "r²SCAN+rVV10 puts Cu's and Ag's filled d levels too high, so such a compound's gap is typically 0.6 to 1.1 eV too narrow, and can close."], "caution": "Some of these results are doubtful; see the notes after them.", "values": {"electronic_permittivity": 3.75, "refractive_index": 1.94, "principal_refractive_indices": [1.835, 1.933, 2.039], "birefringence": 0.204, "reflectance_below_the_gap": 0.102, "electronic_polarisability_Å3_per_formula_unit": 14.1, "electronic_permittivity_tensor": [[3.65, 0.27, 0.02], [0.27, 3.75, 0.27], [0.02, 0.27, 3.86]], "born_charges_e": [{"site": "N", "mean": -0.21, "tensor": [[-0.37, 0.24, -0.01], [0.13, -0.22, 0.06], [-0.17, -0.05, -0.02]]}, {"site": "H1", "mean": 0.16, "tensor": [[0.1, -0.09, -0.03], [-0.09, 0.19, 0.15], [-0.02, 0.06, 0.18]]}, {"site": "H2", "mean": 0.09, "tensor": [[-0.01, 0.04, 0], [0.02, -0.02, -0.02], [-0.03, 0.01, 0.32]]}, {"site": "H3", "mean": 0.09, "tensor": [[0.11, 0.01, -0.01], [-0.08, 0.07, 0.1], [-0.05, 0.14, 0.08]]}, {"site": "H4", "mean": 0.07, "tensor": [[0.08, 0.03, 0.06], [-0.07, 0.14, -0.05], [0.04, -0.14, -0.01]]}, {"site": "Cu", "mean": 0.75, "tensor": [[1.12, -0.08, -0.17], [-0.07, 0.72, -0.16], [-0.02, -0.11, 0.41]]}, {"site": "C1", "mean": -0.08, "tensor": [[-0.06, -0.39, -0.37], [-0.13, -0.4, -0.66], [0.11, 0.13, 0.23]]}, {"site": "C2", "mean": 0.26, "tensor": [[0.29, 0.43, 0.54], [0.2, 0.88, 0.62], [0.09, -0.09, -0.38]]}, {"site": "C3", "mean": -0.21, "tensor": [[-0.11, -0.22, -0.09], [0.04, -0.4, -0.15], [0.01, -0.07, -0.13]]}, {"site": "I", "mean": -0.92, "tensor": [[-1.14, 0.03, 0.08], [0.06, -0.96, 0.11], [0.03, 0.12, -0.67]]}]}, "structure": {"cell": {"a": 4.204, "b": 7.983, "c": 8.173, "alpha": 111.43, "beta": 102.87, "gamma": 93.07}, "sites": [["N", "2i", 0.1155, 0.1502, 0.1651], ["H", "2i", 0.1502, -0.0078, 0.7299], ["H", "2i", 0.2705, 0.4176, 0.032], ["H", "2i", 0.3819, 0.6455, 0.8532], ["H", "2i", 0.5077, 0.2731, 0.9037], ["Cu", "2i", 0.2769, 0.3587, 0.404], ["C", "2i", 0.0817, 0.9958, 0.8513], ["C", "2i", 0.1998, 0.1461, 0.0137], ["C", "2i", 0.4131, 0.3055, 0.0239], ["I", "2i", 0.1716, 0.6832, 0.407]], "relaxed_in": "r²SCAN+rVV10", "starting_structure": "a measured one from the Crystallography Open Database"}, "ground_state": {"method": "r²SCAN+rVV10", "program": "dft", "energy_above_hull_meV_per_atom": 189, "magnetic_order": "none"}, "notes_on_the_results": {"notes": ["Light that passes straight through the layers has indices of 1.894 and 2.032, which differ by 0.137.", "Where the gap without exact exchange is narrow or closed, as it is here, HSE06's electronic permittivity can be far off.", "The remaining notes are on the crystal's structure and ground state.", "Its volume ends 6% smaller than in the measured structure from which it began. The calculation leaves out thermal and zero-point expansion.", "Another structure of this formula, a measured one (COD 7217320) in space group Pcca, lies 5 meV per atom below the crystal."]}, "run_times": {"this_property": ["HSE06 single point (20 atoms, 45 k-points): 22 s on 16 vCPUs (Intel Xeon).", "HSE06 DFPT permittivity and Born charges with their ground state (20 atoms, 45 k-points, 96-point k-mesh for the field's response in a reduced basis, 288-point k-mesh for the sum of the electric susceptibility, 12-point k-mesh for the exact exchange in that response): 22 min on 32 vCPUs (AMD EPYC).", "Together these used 12 vCPU-hours."]}}